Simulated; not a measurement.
{"formula": "C20H19Br", "space_group": "Pc", "property": "orbital make-up of the electronic states", "method": {"name": "r²SCAN+rVV10, with Löwdin's projections of the states", "program": "our DFT code", "known_error": "In our tests on 61 crystals, our DFT code and VASP agreed within 0.05 eV on a centre and 1 point on a share nine times in ten, but another choice of orbitals often changes a share by 10 to 60% of itself, and typically moves a centre by 0.1 eV, or by 0.3 for an early metal's d and 0.7 for a metal's p."}, "notes": ["Our DFT code projects the states on free atoms' orbitals, made orthogonal by Löwdin's method, and our own script averages over energy, so counts and shares are approximate.", "A shell's centre is the mean energy of the middle 80% of its filled states, over all its element's atoms, and its marks are the means around their 10% and 90% points. Its count includes its share of the bonds, so a formally empty shell has one too.", "Energies are from the valence-band top, and states are counted down to −12 eV, or −17 for C 2p and Br 4p. A shell may have gaps between its marks, so its centre is a mean and needn't be a level. Weight in a distant band can pull a mark far out, and the centre too.", "The shares of the highest filled and the lowest empty state are means over any states that are degenerate with them. Those within 0.3 eV can differ, since a flatter band nearby can outweigh that state.", "The rest of the states lies in shells that aren't named, such as most elements' outer s, or in no orbital, as between the atoms.", "These states are calculated without spin–orbit coupling, which would split Br 4p.", "The remaining notes are on the crystal's structure and ground state.", "In a crystal of molecules, the gap in r²SCAN+rVV10 was typically 35 to 45% narrower than by G₀W₀ in our tests."], "structure": {"cell": {"a": 5.882, "b": 15.719, "c": 9.314, "beta": 120.54}, "sites": [["C", "2a", 0, 0.0184, 0], ["C", "2a", -0.0049, 0.2654, 0.4173], ["C", "2a", 0.1017, 0.0976, 0.9531], ["C", "2a", 0.1904, 0.1325, 0.5705], ["C", "2a", 0.2082, 0.0475, 0.5867], ["C", "2a", 0.3156, 0.4384, 0.6739], ["C", "2a", 0.3417, 0.3865, 0.8021], ["C", "2a", 0.4754, 0.4276, 0.6056], ["C", "2a", 0.4873, 0.2133, 0.3196], ["C", "2a", 0.5257, 0.3209, 0.8594], ["C", "2a", 0.5267, 0.2912, 0.2647], ["C", "2a", 0.6584, 0.362, 0.6644], ["C", "2a", 0.6862, 0.3061, 0.7902], ["C", "2a", 0.6991, 0.1607, 0.4201], ["C", "2a", 0.7711, 0.1425, 0.0227], ["C", "2a", 0.7827, 0.3177, 0.3161], ["C", "2a", 0.872, 0.236, 0.8344], ["C", "2a", 0.8935, 0.0572, 0.1066], ["C", "2a", 0.9105, 0.1673, 0.9303], ["C", "2a", 0.9577, 0.1849, 0.4675], ["H", "2a", 0.0579, 0.0676, 0.2337], ["H", "2a", 0.1216, 0.0886, 0.8437], ["H", "2a", 0.1943, 0.2864, 0.458], ["H", "2a", 0.2177, 0.3961, 0.8558], ["H", "2a", 0.2985, 0.1132, 0.0584], ["H", "2a", 0.2894, 0.1939, 0.2855], ["H", "2a", 0.3735, 0.1682, 0.6394], ["H", "2a", 0.4033, 0.0217, 0.6735], ["H", "2a", 0.3596, 0.3315, 0.186], ["H", "2a", 0.4553, 0.4684, 0.5061], ["H", "2a", 0.5411, 0.2814, 0.9589], ["H", "2a", 0.5591, 0.1359, 0.9338], ["H", "2a", 0.6635, 0.1021, 0.4666], ["H", "2a", 0.7532, 0.0153, 0.1158], ["H", "2a", 0.7794, 0.3524, 0.6086], ["H", "2a", 0.7906, 0.1902, 0.1137], ["H", "2a", 0.8173, 0.3794, 0.2783], ["H", "2a", 0.8338, 0.0083, 0.3865], ["H", "2a", 0.9873, 0.2387, 0.7729], ["Br", "2a", 0.0464, 0.477, 0.0841]], "relaxed_in": "r²SCAN+rVV10", "starting_structure": "a measured one from the Crystallography Open Database"}, "values": {"filled_shells": {"C 2p": {"electrons_per_atom": 3.1, "centre_eV": null, "lower_mark_eV": null, "upper_mark_eV": -1.3}, "H 1s": {"electrons_per_atom": 0.7, "centre_eV": -5.63, "lower_mark_eV": -9.9, "upper_mark_eV": -2.9}, "Br 4p": {"electrons_per_atom": 5.1, "centre_eV": -2.66, "lower_mark_eV": -5.9, "upper_mark_eV": -1.3}}, "shares_within_0.3_eV_of_the_valence_band_top_percent": {"C 2p": 85, "Br 4p": 8, "H 1s": 6, "the rest": 1}, "shares_within_0.3_eV_of_the_conduction_band_bottom_percent": {"C 2p": 89, "H 1s": 4, "Br 4p": 1, "the rest": 6}, "shares_of_the_highest_filled_state_percent": {"C 2p": 86, "Br 4p": 8, "H 1s": 5, "the rest": 1}, "shares_of_the_lowest_empty_state_percent": {"C 2p": 89, "H 1s": 5, "Br 4p": 1, "the rest": 6}}, "ground_state": {"method": "r²SCAN+rVV10", "program": "our DFT code", "energy_above_hull_meV_per_atom": 152, "magnetic_order": "none"}, "notes_on_the_results": {"notes": ["Part of C 2p lies far down, among the s bands, which pull its lower mark down to −11.3 eV, and can pull its centre too, which comes out at −5.19 eV, so neither is given as a value.", "The remaining notes are on the crystal's structure and ground state.", "Its volume ends 6% smaller than in the measured structure from which it began. The calculation leaves out thermal and zero-point expansion."]}, "run_times": {"this_property": ["Our DFT code, r²SCAN+rVV10 single point with density of states (80 atoms, 45 k-points, 280-point k-mesh for the density of states): 6.6 min on 16 vCPUs (Intel Xeon)."]}}